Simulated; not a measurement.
{"formula": "Au2SbAs", "space_group": "R-3m", "property": "relaxed structure and formation energy", "method": {"name": "r²SCAN", "program": "dft", "known_error": "On compounds other than oxides and halides in our tests, it missed measured formation enthalpies by 0.06 eV per atom and volumes by 1.6% on average. Its competing phases and elements may have used any of our builds. Put on one zero, their energies agreed within 0.13 meV per atom in nine of ten, but about one magnetic run in fifty ended in another state."}, "notes": ["A learned potential took the relaxation's first steps, and DFT finished it. No distortion of lower symmetry was looked for, except any that an order of spins or orbitals brings, so the crystal may be unstable against one.", "The values with spin–orbit coupling rest on a further run, with no atom moved. All the others leave it out.", "The hull is built from a list of measured and predicted phases of these elements, in the same method. Most of those were relaxed by a learned potential and then loosely by DFT, which in a few left the potential's cell as it was.", "In our tests the cohesive energies of 22 transition metals missed by 0.4 eV per atom on average, and a compound carries its elements' errors in proportion.", "The states at the Fermi level are averaged over about 0.1 eV.", "The formation energy is relative to fcc Au, rhombohedral Sb and black As (not its usual form).", "Our list of phases has no other structure of this formula, so none was compared."], "values": {"formation_energy_eV_per_atom": 0.07, "energy_above_hull_meV_per_atom": 113, "cohesive_energy_eV_per_atom": 2.99, "band_gap_eV": 0.0, "states_at_fermi_level_per_eV_per_atom": 0.44, "unenhanced_sommerfeld_coefficient_mJ_per_K2_per_mol_of_atoms": 1.04, "density_g_per_cm3": 11.54, "volume_Å3_per_atom": 21.24, "magnetic_order": "none", "formation_energy_with_spin_orbit_eV_per_atom": 0.065, "band_gap_with_spin_orbit_eV": 0.0, "states_at_fermi_level_with_spin_orbit_per_eV_per_atom": 0.44, "dimensions_of_bonding": 3, "is_polar": false, "nearest_neighbours_Å": {"Au–As": 2.7, "Au–Sb": 2.84}, "neighbours": {"Au": "3 As at 2.70 Å and 3 Sb at 2.84 Å", "Sb": "6 Au at 2.84 Å [octahedron]", "As": "6 Au at 2.70 Å [AsAu₆ octahedron, angles 86 to 94°]"}, "shortest_distances_of_other_pairs_Å": {"Au–Au": 3.69, "Sb–Sb": 3.95}, "lowest_mixture_of_other_formulas": [{"formula": "Au2As3", "space_group": "C2/m", "share_of_atoms": 0.417, "formation_energy_eV_per_atom": -0.048, "structure_is_by_analogy": true}, {"formula": "AuSb2", "space_group": "Pa-3", "share_of_atoms": 0.375, "formation_energy_eV_per_atom": -0.059, "structure_is_from": "the Materials Project"}, {"formula": "Au", "share_of_atoms": 0.208}], "energy_above_that_mixture_meV_per_atom": 113}, "structure": {"cell": {"a": 3.946, "c": 18.901}, "sites": [["Au", "6c", 0, 0, 0.2434], ["Sb", "3a", 0, 0, 0], ["As", "3b", 0, 0, 0.5]], "relaxed_in": "r²SCAN", "before_relaxation": {"source": "a calculated one from the Alexandria database", "space_group": "C2/m", "cell": {"a": 6.812, "b": 4.036, "c": 6.802, "beta": 110.46}, "sites": [["Au", "4i", 0.2433, 0, 0.7301], ["Sb", "2a", 0, 0, 0], ["As", "2d", 0, 0.5, 0.5]]}}, "notes_on_the_results": {"notes": ["The crystal's relaxation began in space group C2/m with 4 atoms in the primitive cell, and ended within 0.03 Å of the higher symmetry of space group R-3m.", "Through its 3 As, Au shares edges with 3 Au, and corners with 9 Au (Au–As–Au 94 to 180°). That count leaves out Sb.", "No lower state came from starting with parallel or opposed spins."]}, "run_times": {"relaxation_and_ground_state": ["The learned potential PET-MAD, first guess at the structure, which DFT may not use (4 atoms): 11 s on 4 vCPUs (AMD EPYC).", "r²SCAN single point, 9 runs: from 8 s (4 atoms, 405 k-points, light settings) to 20 s (8 atoms, 200 k-points, spin-polarised, light settings) on 4 vCPUs (AMD EPYC), summing to 99 s.", "r²SCAN single point, 2 runs (8 atoms, spin-polarised, light settings): 13 s (250 k-points) and 13 s (240 k-points) on 16 vCPUs (AMD EPYC).", "r²SCAN relaxation, 3 runs (4 atoms): from 12 s (500 k-points, 6 steps) to 31 s (2,601 k-points, 5 steps) on 16 vCPUs (AMD EPYC), summing to 55 s.", "r²SCAN single point with band energies (4 atoms, 500 k-points, bands at 727 k-points): 6 s on 16 vCPUs (AMD EPYC).", "r²SCAN single point with density of states (4 atoms, 1,728 k-points): 14 s on 16 vCPUs (AMD EPYC).", "r²SCAN+SOC single point with density of states (4 atoms, 1,728 k-points): 34 s on 16 vCPUs (AMD EPYC).", "Together these used 43 vCPU-minutes."]}}